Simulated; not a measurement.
{"formula": "Ir", "space_group": "Fm-3m", "property": "the elastic constants, and the bulk, shear and Young's moduli", "method": {"name": "small strains, starting from the crystal as relaxed in BEEF-vdW", "program": "VASP 6.6.1", "run_in": "BEEF-vdW", "as_run": ["VASP strained the relaxed crystal, in BEEF-vdW."], "in_general": "The cell is strained slightly along each independent direction, its atoms are relaxed, and the elastic constants are read from the stresses, in the ground state's own method and magnetic order. The moduli are Hill's means for a dense polycrystal at 0 K. They say how a perfect crystal gives at first, and nothing of when it yields or breaks. Our DFT code, VASP or ABINIT gives the forces and stresses, and our own scripts fit the constants to them. Outside our DFT code they also relax the atoms, and they correct VASP's stress for its cutoff."}, "notes": ["VASP strained the relaxed crystal, in BEEF-vdW."], "structure": {"cell": {"a": 3.883}, "sites": [["Ir", "4a", 0, 0, 0]], "relaxed_in": "BEEF-vdW", "starting_structure": "a measured one from the Crystallography Open Database"}, "values": {"bulk_modulus_in_GPa": 325, "shear_modulus_in_GPa": 212, "Young's_modulus_in_GPa": 522}, "notes_on_the_results": {"notes": ["Elastic constants in GPa (atoms relaxed under strains of about 2%): C₁₁ = 550, C₁₂ = 213, C₄₄ = 247.", "A polycrystal, by Hill's mean: bulk modulus 325 GPa, shear modulus 212 GPa, Young's modulus 522 GPa, Poisson's ratio 0.23."]}, "run_times": {"this_calculation": ["The learned potential PET-OMat, finite-difference Hessian to precondition DFT's relaxation, 2 runs (1 atom): 1 s each on 4 vCPUs (AMD EPYC).", "VASP, BEEF-vdW relaxation in a fixed cell for the elastic constants, 2 runs (1 atom, 30×30×30 k-mesh, 1 step): 86 s to 2.1 min each on 16 vCPUs (AMD EPYC).", "Together these used 57 vCPU-minutes."]}}